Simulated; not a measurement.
{"what": "The passage of one Cu atom through monolayer 1H-MoTe₂ with O in place of one Te of the upper face.", "series": ["Metals through monolayer 1H-MoTe₂ with O in place of one Te of the upper face (the metal changes)", "Cu through openings in monolayer 1H-MoTe₂ (the opening changes)", "Cu through sheets with O in place of one chalcogen of the upper face (the sheet changes)"], "method": "Plane-wave PAW DFT in our DFT code, with a smooth cutoff about 540 eV, Gaussian smearing of 0.01 eV, a dipole correction and a search for lower electronic states at each minimum and top. Structures, and every value that names no other method, are from r²SCAN+rVV10 on Γ alone, at its own lattice constant. The values of HSE06+rVV10, rev-vdW-DF2, RPBE are single points at those structures, and not their own minima or saddles. HSE06's rVV10 has our DFT code's own fitted damping. RPBE has no dispersion. Each value under energies includes the change that r²SCAN+rVV10 gave on a Γ-centred 3×3 k-mesh. The periodic cell is neutral, with one guest, and the sheet free-standing, with no substrate, metal film or field. Energies are static, with no zero-point or thermal terms, and with collinear spin and no spin–orbit coupling.", "search": "The learned potential PET-MAD-S 1.6 proposed the structures: it dropped the atom on up to ten spots of each face (or of one, where they're alike) and put it at 16 random places in the sheet, all within 2.6 Å of the defect's middle, and relaxed 14 ways through, of which 3 had their minima relaxed in DFT. The minima and tops given here were then relaxed in r²SCAN+rVV10, with every atom free and the cell fixed, the tops by a climbing elastic band. The atom was also dropped into the widest channel in r²SCAN+rVV10 itself. The path is the lowest over all those hops, which may be joined through copies by symmetry. Hops that looked far lower than the highest weren't climbed. No path was tried on which the atom stays behind in place of one of the sheet's, so a lower route may exist. The landings and the path were chosen on the coarser k-mesh. In choosing the deepest minimum, three more within 0.15 eV of the lowest were also compared on the finer one.", "lab_check": "The barriers are unchecked, as we found no measured one for a metal's passage through a known opening. Against related measurements, mostly on supported sheets or bulk crystals, r²SCAN+rVV10 missed two of our marks. Taking a top under the free atom's energy plus 0.3 eV as passable, it gave 4 of 5 reported outcomes (3 of them inferred with DFT's help), but not the only one that was blocked, Au at bilayer silica. For K on graphene it gave a binding 46% (0.46 eV) stronger, and a height just over 7% lower, than those on graphite, against marks of 25% and 7%. It met our marks on 6 bond lengths in graphene's holes (1.2% off on average; 4 are EXAFS fits of N-doped carbon powders) and on adatoms' sites and magnetism (5 of 6 right, but not Co's site).", "known_errors": "The search can miss a lower path or minimum. A second one, with other random starts and twice the effort, moved 5 of 58 random cases' barriers by over 0.1 eV: one down by 0.4 eV (53%), and four up by 8 to 14%. Another learned potential led DFT to a barrier over 0.1 eV lower in 2 of 27 (by 4 to 5%), and to such a deeper minimum in 1 of 28 (by 7% of its binding). Cells about twice as large moved 10 barriers by 0.05 eV on average (1.5% of their mean, but 45% of the smallest), and their binding energies by up to 7%, though the cases that depend most on the k-mesh weren't among them. In 4 cases VASP, on the same structures, differed by up to 0.02 eV in the barrier (at most 8%) and up to 0.13 eV in the binding energy (29% of that one).", "definitions": "A minimum counts if the guest has pulled none of the sheet's atoms from its place and lies within 3.4 Å of the defect's axis, or else only where no other was found. A landing is the lowest such one that an atom dropped from that side relaxed into, which can lie within the sheet, or at which the proposed paths stopped at over 2.3 Å from the middle on that side, if the way from there has the same top. A barrier is the path's top over that landing, so it leaves out the energy to get away again afterwards. The binding energy is the free atom's and the empty sheet's, less that of the deepest minimum that counts, which needn't lie on the path. A height is over the sheet's middle plane, as that lies about the atom. The solid metal is fcc Cu.", "empty_sheet": {"cell": "Mo21O1Te41", "unstrained_lattice_constant_A": 3.54, "faces_are_alike": false, "widest_straight_channel_radius_to_the_nuclei_A": 1.92, "cell_moment_muB": {"r²SCAN+rVV10": 0.0, "HSE06+rVV10": 0.0, "rev-vdW-DF2": 0.0, "RPBE": 0.0}, "highest_filled_and_lowest_empty_level_from_the_upper_vacuum_eV": {"r²SCAN+rVV10": [-5.13, -4.0], "HSE06+rVV10": [-5.37, -3.89]}, "about": "This is the lowest form that was found from starts near the plain cut. One whose atoms have hopped to other sites could be lower.", "largest_move_as_the_opening_relaxed_A": 0.35}, "free_atom_moment_muB": {"r²SCAN+rVV10": 1.0, "HSE06+rVV10": 1.0, "rev-vdW-DF2": 1.0, "RPBE": 1.0}, "energies": {"barrier_from_above_eV": {"r²SCAN+rVV10": 0.76, "HSE06+rVV10": 0.99, "rev-vdW-DF2": 0.82, "RPBE": 0.95}, "barrier_from_below_eV": {"r²SCAN+rVV10": 0.74, "HSE06+rVV10": 1.02, "rev-vdW-DF2": 0.73, "RPBE": 0.94}, "binding_energy_eV": {"r²SCAN+rVV10": 1.86, "HSE06+rVV10": 1.68, "rev-vdW-DF2": 1.37, "RPBE": 0.75}, "top_over_the_free_atom_eV": {"r²SCAN+rVV10": -1.1, "HSE06+rVV10": -0.69, "rev-vdW-DF2": -0.55, "RPBE": 0.2}, "deepest_minimum_over_the_solid_metal_eV": {"r²SCAN+rVV10": 2.28}, "top_over_the_solid_metal_eV": {"r²SCAN+rVV10": 3.04}, "deepest_minimum_over_an_adatom_on_the_perfect_sheet_eV": {"r²SCAN+rVV10": -0.1, "HSE06+rVV10": -0.18, "rev-vdW-DF2": -0.07, "RPBE": 0.01}, "top_over_an_adatom_on_the_perfect_sheet_eV": {"r²SCAN+rVV10": 0.66, "HSE06+rVV10": 0.8, "rev-vdW-DF2": 0.75, "RPBE": 0.96}}, "agreement": {"barrier_from_above": "The 4 functionals span 0.23 eV (30% of r²SCAN+rVV10's value), and agree on the sign.", "binding_energy": "The 4 functionals span 1.11 eV (60% of r²SCAN+rVV10's value), and agree on the sign.", "top_over_the_free_atom": "The 4 functionals span 1.30 eV (118% of r²SCAN+rVV10's value), and differ in sign."}, "rates": {"about": "log₁₀ of the passages a second of an atom at the upper landing, by Arrhenius's law with an assumed, and not calculated, attempt frequency of 10¹³ per second. It leaves out getting away on the far side, and the atom's leaving by easier ways.", "at_100_C": {"r²SCAN+rVV10": 2.7, "HSE06+rVV10": -0.4, "rev-vdW-DF2": 1.9, "RPBE": 0.2, "spread_in_decades": 3.1}, "at_400_C": {"r²SCAN+rVV10": 7.3, "HSE06+rVV10": 5.6, "rev-vdW-DF2": 6.9, "RPBE": 5.9, "spread_in_decades": 1.7}}, "landing_from_above": {"height_A": 2.57, "nearest_neighbours_A": {"O": [1.98], "Te": [2.55, 2.55], "Mo": [2.61]}, "guest_hirshfeld_moment_muB": 0.15, "guest_bader_charge_e": 0.38, "largest_move_of_a_sheet_atom_A": 0.15, "cell_moment_muB": {"r²SCAN+rVV10": 1.0, "HSE06+rVV10": 1.0, "rev-vdW-DF2": 1.0, "RPBE": 1.0}, "highest_filled_and_lowest_empty_level_from_the_upper_vacuum_eV": {"r²SCAN+rVV10": [-4.3, -3.94], "HSE06+rVV10": [-4.68, -3.77]}}, "landing_from_below": {"height_A": -2.8, "nearest_neighbours_A": {"Te": [2.44, 2.45, 2.45], "Mo": [2.8]}, "guest_hirshfeld_moment_muB": 0.04, "guest_bader_charge_e": 0.2, "largest_move_of_a_sheet_atom_A": 0.29, "cell_moment_muB": {"r²SCAN+rVV10": 1.0, "HSE06+rVV10": 1.0, "rev-vdW-DF2": 1.0, "RPBE": 1.0}, "highest_filled_and_lowest_empty_level_from_the_upper_vacuum_eV": {"r²SCAN+rVV10": [-4.48, -4.01], "HSE06+rVV10": [-4.93, -3.91]}}, "top_of_the_path": {"height_A": 0.16, "nearest_neighbours_A": {"Mo": [2.36, 2.37, 2.37], "Te": [2.54, 2.54, 2.65, 2.65]}, "guest_hirshfeld_moment_muB": 0.1, "guest_bader_charge_e": -0.07, "largest_move_of_a_sheet_atom_A": 0.52, "cell_moment_muB": {"r²SCAN+rVV10": 1.0, "HSE06+rVV10": 1.0, "rev-vdW-DF2": 1.0, "RPBE": 1.0}, "highest_filled_and_lowest_empty_level_from_the_upper_vacuum_eV": {"r²SCAN+rVV10": [-4.94, -4.16], "HSE06+rVV10": [-5.28, -4.0]}, "energy_of_bending_the_sheet_alone_eV": 1.93}, "path": {"about": "From above to below, in r²SCAN+rVV10, without the finer mesh. Energies count from the landing from above, and the images' include the smearing's entropy.", "steps": [{"minimum_eV": 0.0, "height_A": 2.57, "nearest_neighbours_A": {"O": [1.98], "Te": [2.55, 2.55], "Mo": [2.61]}}, {"hop": "climbed", "top_eV": 0.25, "images_height_A": [2.57, 2.28, 2.05, 1.79, 1.29], "images_eV": [0.0, 0.24, 0.25, 0.2, 0.16], "images_cell_moment_muB": [1.0, 1.0, 1.0, 1.0, 1.0]}, {"minimum_eV": 0.16, "height_A": 1.29, "nearest_neighbours_A": {"O": [1.89], "Te": [2.46, 2.54], "Mo": [2.47, 2.5, 2.81]}}, {"hop": "climbed", "top_eV": 0.72, "images_height_A": [1.29, 1.12, 0.91, 0.16, -0.63, -1.13], "images_eV": [0.16, 0.28, 0.38, 0.72, 0.35, 0.11], "images_cell_moment_muB": [1.0, 1.0, 1.0, 1.0, 1.0, 1.0]}, {"minimum_eV": 0.11, "height_A": -1.13, "nearest_neighbours_A": {"Te": [2.38, 2.38, 2.49], "Mo": [2.46, 2.46, 2.52]}}, {"hop": "climbed", "top_eV": 0.4, "images_height_A": [-1.13, -1.51, -2.03, -2.6, -3.31], "images_eV": [0.11, 0.18, 0.25, 0.4, 0.26], "images_cell_moment_muB": [1.0, 1.0, 1.0, 1.0, 1.0]}, {"minimum_eV": 0.26, "height_A": -3.31, "nearest_neighbours_A": {"Te": [2.54, 2.56, 2.56]}}, {"hop": "climbed", "top_eV": 0.48, "images_height_A": [-3.31, -3.47, -3.51, -3.28, -2.8], "images_eV": [0.26, 0.39, 0.48, 0.27, -0.01], "images_cell_moment_muB": [1.0, 1.0, 1.0, 1.0, 1.0]}, {"minimum_eV": -0.01, "height_A": -2.8, "nearest_neighbours_A": {"Te": [2.44, 2.45, 2.45], "Mo": [2.8]}}], "crosses_this_far_from_the_axis_A": 2.2, "higher_paths_tops_eV": [0.93]}, "structures": {"about": "Cartesian positions in Å, from r²SCAN+rVV10, of the guest and of 24 of the sheet's atoms about its way.", "cell": [[15.928, 3.065, 0.0], [-10.619, 12.261, 0.0], [0.0, 0.0, 18.0]], "empty": ["Mo -1.58 0.92 -0.10", "O 0.00 0.00 0.85", "Te 0.00 0.00 -2.14", "Mo -3.54 4.06 0.02", "Te -1.72 2.95 1.76", "Te -1.78 3.04 -1.80", "Mo 3.52 -2.03 -0.02", "Mo 1.58 0.91 -0.10", "Te 3.41 0.01 1.76", "Te 3.52 0.02 -1.80", "Mo 0.00 4.06 -0.02", "Te 1.72 2.94 1.76", "Te 1.78 3.03 -1.80", "Te 0.00 6.09 1.82", "Te 0.00 6.13 -1.79", "Mo 3.54 4.05 0.02", "Mo -3.52 -2.03 -0.02", "Te -1.69 -2.96 1.76", "Te -1.75 -3.06 -1.80", "Te -3.40 0.02 1.76", "Te -3.52 0.02 -1.80", "Mo 0.00 -1.82 -0.10", "Te 1.69 -2.96 1.76", "Te 1.74 -3.06 -1.80"], "landing_from_above": ["Cu -1.08 0.63 2.42", "Mo -1.51 0.88 -0.14", "O 0.08 -0.05 0.97", "Te 0.04 -0.03 -2.13", "Mo -3.61 4.09 0.03", "Te -1.72 3.02 1.78", "Te -1.81 3.05 -1.77", "Mo 3.53 -2.04 -0.02", "Mo 1.63 0.90 -0.10", "Te 3.44 0.00 1.76", "Te 3.55 0.01 -1.81", "Mo 0.02 4.07 -0.02", "Te 1.72 2.93 1.75", "Te 1.78 3.03 -1.80", "Te 0.01 6.10 1.81", "Te 0.00 6.13 -1.80", "Mo 3.53 4.04 0.02", "Mo -3.52 -2.05 -0.02", "Te -1.69 -2.96 1.76", "Te -1.74 -3.05 -1.80", "Te -3.46 -0.01 1.78", "Te -3.54 0.05 -1.77", "Mo 0.03 -1.86 -0.09", "Te 1.71 -2.97 1.76", "Te 1.76 -3.07 -1.81"], "landing_from_below": ["Cu -1.80 1.04 -2.98", "Mo -1.46 0.86 -0.21", "O 0.07 -0.04 0.78", "Te 0.22 -0.13 -2.28", "Mo -3.66 4.13 0.02", "Te -1.76 2.91 1.64", "Te -1.82 3.19 -1.80", "Mo 3.53 -2.03 -0.01", "Mo 1.64 0.91 -0.13", "Te 3.42 0.02 1.76", "Te 3.60 0.01 -1.80", "Mo 0.04 4.07 -0.04", "Te 1.70 2.91 1.75", "Te 1.80 3.04 -1.83", "Te -0.01 6.06 1.82", "Te 0.01 6.16 -1.78", "Mo 3.53 4.03 0.03", "Mo -3.50 -2.07 -0.04", "Te -1.67 -2.94 1.75", "Te -1.73 -3.08 -1.82", "Te -3.39 0.07 1.64", "Te -3.66 -0.01 -1.79", "Mo 0.03 -1.87 -0.13", "Te 1.70 -2.96 1.76", "Te 1.79 -3.12 -1.79"], "top_of_the_path": ["Cu 0.00 2.22 0.11", "Mo -1.76 0.65 -0.07", "O 0.01 -0.21 0.87", "Te 0.01 -0.08 -2.11", "Mo -3.60 4.11 0.03", "Te -1.78 2.99 1.75", "Te -1.78 3.04 -1.69", "Mo 3.57 -2.06 -0.03", "Mo 1.76 0.65 -0.07", "Te 3.49 -0.08 1.84", "Te 3.59 -0.05 -1.88", "Mo 0.00 4.58 0.02", "Te 1.78 2.99 1.75", "Te 1.78 3.04 -1.68", "Te 0.00 6.32 1.98", "Te 0.00 6.33 -1.92", "Mo 3.60 4.12 0.04", "Mo -3.57 -2.05 -0.03", "Te -1.71 -2.98 1.75", "Te -1.77 -3.08 -1.83", "Te -3.49 -0.07 1.84", "Te -3.59 -0.05 -1.88", "Mo 0.00 -1.93 -0.12", "Te 1.71 -3.00 1.74", "Te 1.78 -3.11 -1.82"]}, "run_times": ["relaxation with r²SCAN+rVV10 in our DFT code (3 atoms): 9 s on 8 vCPUs (AMD EPYC).", "starting structures, relaxed by the learned potential PET-MAD-S 1.6 (63 atoms): 37 s on 4 vCPUs (AMD EPYC).", "r²SCAN+rVV10 relaxations in our DFT code, with searches for lower electronic states, 19 runs (63 to 64 atoms): 151 to 441 s each on 16 vCPUs (AMD EPYC, Intel Xeon 6975P-C).", "a search for resting places and paths, by the learned potential PET-MAD-S 1.6 (64 atoms): 949 s on 8 vCPUs (AMD EPYC).", "r²SCAN+rVV10 climbing elastic band in our DFT code, with a search for lower electronic states at its top, 12 runs (64 atoms): 758 to 2,448 s each on 16 vCPUs (AMD EPYC, Intel Xeon).", "single points in our DFT code, with searches for lower electronic states, by r²SCAN+rVV10, rev-vdW-DF2, RPBE, 8 runs (1 to 64 atoms): 39 to 1,350 s each on 16 vCPUs (AMD EPYC, Intel Xeon 6975P-C).", "HSE06+rVV10 single point in our DFT code, started from r²SCAN+rVV10's, with searches for lower electronic states, 5 runs (1 to 64 atoms): 24 to 87 s each on one H200.", "single points in our DFT code, with searches for lower electronic states, by r²SCAN+rVV10 (63 atoms): 376 s on 16 vCPUs (AMD EPYC).", "r²SCAN+rVV10 relaxation of the solid metal in our DFT code (1 atoms): 9 s on 8 vCPUs (AMD EPYC)."]}